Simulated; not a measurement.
{"formula": "Sc3MgC", "space_group": "Pmmm", "property": "plasma frequency and Fermi velocity", "method": {"name": "r²SCAN", "program": "The DFT code and BoltzTraP2 26.3.1", "known_error": "In our tests on 28 metals, its plasma frequencies missed the measured ones by 13% in the median and were mostly too high, most of all in the magnets Fe and FeSn, at 1.7 and 2.6 times the measured."}, "notes": ["BoltzTraP2 interpolated the bands from 1176 irreducible k-points. The sums over the Fermi surface are at 300 K, without spin–orbit coupling. The plasma frequency is Drude's, unscreened. All electrons are taken to have one mean free path λ, which isn't calculated. Correlations that make electrons heavier are left out.", "These are the figures of the magnetic order that is given, and can change much with that order.", "The remaining notes are on the crystal's structure and ground state.", "r²SCAN can give a metal moments that are too large, or that the real one lacks, and can choose the wrong order."], "values": {"plasma_frequency_eV": 2.39, "rms_fermi_velocity_1e5_m_per_s": 3.14, "resistivity_times_mean_free_path_1e-16_ohm_m2": 29.8, "lowest_plasma_frequency_eV": 1.05, "highest_plasma_frequency_eV": 3.08, "resistivity_times_mean_free_path_along_best_axis_1e-16_ohm_m2": 18.1, "resistivity_times_mean_free_path_along_worst_axis_1e-16_ohm_m2": 104}, "structure": {"cell": {"a": 3.306, "b": 4.591, "c": 6.613}, "sites": [["Sc", "1a", 0, 0, 0], ["Sc", "2t", 0.5, 0.5, 0.2342], ["Mg", "1c", 0, 0, 0.5], ["C", "1e", 0, 0.5, 0]], "relaxed_in": "r²SCAN", "starting_structure": "a calculated one from the Alexandria database"}, "ground_state": {"method": "r²SCAN", "program": "dft", "energy_above_hull_meV_per_atom": 29, "magnetic_order": "antiferromagnetic"}, "notes_on_the_results": {"notes": ["The plasma frequency is 3.08 eV along a, 2.55 along b and 1.05 along c, with a root mean square of 2.39. On their own k-mesh, these sums have 0.44 states per eV and atom at the Fermi level.", "The resistivity times λ is 18.1 × 10⁻¹⁶ Ω m² along a, 27.8 along b and 104 along c, with a harmonic mean of 29.8.", "The remaining notes are on the crystal's structure and ground state.", "The crystal lies 29 meV per atom above another structure of this formula, one from OQMD in space group Pm-3m."]}, "run_times": {"this_property": ["r²SCAN single point with band energies, 8 runs (10 atoms, 432 k-points, spin-polarised): from 11 s (bands at 198 k-points) to 33 s (bands at 320 k-points) on 16 vCPUs, summing to 2.8 min.", "BoltzTraP2, band interpolation and Boltzmann transport, 4 runs (10 atoms, 16 bands): from 4 s (78 irreducible k-points) to 12 s (1,176 irreducible k-points) on 4 vCPUs (AMD EPYC), summing to 25 s.", "Together these used 47 vCPU-minutes."]}}